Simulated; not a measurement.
{"formula": "Ni3Ge", "space_group": "I4/mmm", "property": "surface energy and work function", "of": {"face": "(1 0 1)", "termination": "half a plane of Ge, with Ni at 0.80 Å beneath it as cut"}, "method": {"name": "r²SCAN on a slab", "program": "dft", "known_error": "In our r²SCAN tests, work functions were 0.2 eV too low on average and up to 0.7 (37 faces of 16 crystals), and five elements' mean surface energies within 21% of measurement; compounds' are untested."}, "notes": ["The slab has no spin, so any moment that Ni would take up at the face is left out.", "The surface stress is rough: in our test on one face of a metal, it went from 0.8 to 1.9 N/m with the mesh and the thickness.", "The cut leaves half of one plane on each side, and a face that ends in a whole plane can have very different values.", "The cut breaks 43.3 Ni–Ge (2.48 to 2.55 Å) and 28.9 Ni–Ni (2.48 to 2.55 Å) bonds per nm², for the two new faces together.", "The slab is bare and stoichiometric. A learned potential (PET-OMat) chose its cut and starting positions, from which r²SCAN relaxed it. A reconstruction may have been missed, and no other thickness was tried."], "structure": {"cell": {"a": 3.609, "c": 6.781}, "sites": [["Ni", "2a", 0, 0, 0], ["Ni", "4d", 0, 0.5, 0.25], ["Ge", "2b", 0, 0, 0.5]], "relaxed_in": "r²SCAN", "starting_structure": "a calculated one from the Open Quantum Materials Database", "slab": {"atoms": 40, "thickness_A": 15.9, "surface_cell": {"a": 4.24, "b": 6.64, "gamma": 100.2}}}, "values": {"surface_energy_J_per_m2": 2.1, "work_function_eV": 4.8, "tensile_surface_stress_averaged_over_directions_N_per_m": 2.1, "outer_atoms_move_out_from_slab_middle_A": {"Ge": -0.22}}, "ground_state": {"method": "r²SCAN", "program": "dft", "energy_above_hull_meV_per_atom": 44, "magnetic_order": "none"}, "notes_on_the_results": {"notes": ["Another cut of this face gives 2.21 J/m², as the mean of its two sides.", "Another cut of this face gives 2.14 J/m².", "The remaining notes are on the crystal's structure and ground state.", "The crystal lies 44 meV per atom above another structure of this formula, one from the Materials Project in space group Pm-3m."]}, "run_times": {"this_property": ["The learned potential PET-OMat, first guess at the structure, which DFT may not use (4 atoms): 7 s on 4 vCPUs (AMD EPYC).", "The learned potential PET-OMat, screening and relaxations of candidate slabs, 3 runs (at most 112 atoms): from 42 s (1 face) to 2.3 min (13 faces) on 16 vCPUs (AMD EPYC), summing to 3.7 min.", "r²SCAN relaxation in a fixed cell, 5 runs (cell with vacuum): from 42 s (20 atoms, 100 k-points, 4 steps) to 2.9 min (40 atoms, 54 k-points, 5 steps) on 16 vCPUs (Intel Xeon), summing to 6.8 min.", "r²SCAN single point, 6 runs: from 35 s (20 atoms, 225 k-points, cell with vacuum) to 3.2 min (40 atoms, 117 k-points, cell with vacuum) on 16 vCPUs (Intel Xeon), summing to 8.8 min.", "r²SCAN single point, 3 runs (4 atoms): from 32 s (4,500 k-points) to 55 s (4,576 k-points) on 4 vCPUs (Intel Xeon), summing to 2.0 min.", "Together these used 5.3 vCPU-hours.", "These runs were for 5 cuts of its faces together."]}}